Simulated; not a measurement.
{"formula": "CaRuSi", "space_group": "P4/nmm", "property": "band gap", "method": {"name": "HSE06, without phonons or spin–orbit coupling", "program": "dft", "known_error": "In our tests HSE06 closed several narrow gaps, of up to 0.3 eV, and an optical one of 0.75 eV. A zero can also be false where the real crystal has a lower symmetry."}, "values": {"band_gap_eV": 0.0}, "structure": {"origin_choice": 2, "cell": {"a": 4.254, "c": 6.634}, "sites": [["Ca", "2c", 0.25, 0.25, 0.3199], ["Ru", "2a", 0.75, 0.25, 0], ["Si", "2c", 0.25, 0.25, 0.8329]], "relaxed_in": "r²SCAN", "starting_structure": "a calculated one, made by putting other elements into a structure from the Materials Project or the Crystallography Open Database and relaxing it with the learned potential PET-OMat"}, "ground_state": {"method": "r²SCAN", "program": "dft", "energy_above_hull_meV_per_atom": 0, "band_gap_eV": 0.0, "magnetic_order": "none"}, "run_times": {"this_property": ["HSE06 single point with band energies (6 atoms, 128 k-points, bands at 3 k-points): 36 s on 16 vCPUs (AMD EPYC)."]}}